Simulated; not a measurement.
{"formula": "LaAgZn2", "space_group": "Fm-3m", "property": "relaxed structure and formation energy", "method": {"name": "r²SCAN", "program": "dft", "known_error": "On alloys and other crystals with few anions or none in our tests, it missed measured formation enthalpies by 0.05 eV per atom and volumes by 1.5% on average. Its competing phases and elements may have used any of our builds. Put on one zero, their energies agreed within 0.13 meV per atom in nine of ten, but about one magnetic run in fifty ended in another state."}, "notes": ["A learned potential took the relaxation's first steps, and DFT finished it. No distortion of lower symmetry was looked for, except any that an order of spins or orbitals brings, so the crystal may be unstable against one.", "The hull is built from a list of measured and predicted phases of these elements, in the same method. Most of those were relaxed by a learned potential and then loosely by DFT, which in a few left the potential's cell as it was.", "In our tests the cohesive energies of 22 transition metals missed by 0.4 eV per atom on average, and a compound carries its elements' errors in proportion.", "The states at the Fermi level are averaged over about 0.1 eV.", "The formation energy is relative to double hcp La, fcc Ag and hcp Zn.", "The relaxed crystal is itself among the listed phases, one from the Materials Project."], "values": {"formation_energy_eV_per_atom": -0.257, "energy_above_hull_meV_per_atom": 88, "cohesive_energy_eV_per_atom": 2.69, "band_gap_eV": 0.0, "states_at_fermi_level_per_eV_per_atom": 0.37, "unenhanced_sommerfeld_coefficient_mJ_per_K2_per_mol_of_atoms": 0.88, "density_g_per_cm3": 7.58, "volume_Å3_per_atom": 20.67, "magnetic_order": "none", "dimensions_of_bonding": 3, "is_polar": false, "nearest_neighbours_Å": {"Ag–Zn": 2.99, "La–Zn": 2.99}, "neighbours": {"La": "8 Zn at 2.99 Å and 6 Ag at 3.46 Å", "Ag": "8 Zn at 2.99 Å and 6 La at 3.46 Å", "Zn": "4 Ag at 2.99 Å and 4 La at 2.99 Å"}, "shortest_distances_of_other_pairs_Å": {"Zn–Zn": 3.46}, "lowest_mixture_of_other_formulas": [{"formula": "LaZn4", "space_group": "Cmcm", "share_of_atoms": 0.625, "formation_energy_eV_per_atom": -0.372, "structure_is_from": "the Materials Project"}, {"formula": "LaAg2", "space_group": "Imma", "share_of_atoms": 0.375, "formation_energy_eV_per_atom": -0.3, "structure_is_from": "the Materials Project"}], "energy_above_that_mixture_meV_per_atom": 88}, "structure": {"cell": {"a": 6.916}, "sites": [["La", "4a", 0, 0, 0], ["Ag", "4b", 0.5, 0.5, 0.5], ["Zn", "8c", 0.25, 0.25, 0.25]], "relaxed_in": "r²SCAN", "before_relaxation": {"source": "a calculated one from the Alexandria database", "space_group": "Fm-3m", "cell": {"a": 6.964}, "sites": [["La", "4a", 0, 0, 0], ["Ag", "4b", 0.5, 0.5, 0.5], ["Zn", "8c", 0.25, 0.25, 0.25]]}}, "notes_on_the_results": {"notes": ["Another structure of this formula, one built by analogy with a form of PrAgZn₂, in space group Pnma, lies 78 meV per atom below the crystal. That structure has a formation energy of −0.335 eV per atom and 20.8 Å³ per atom, and is listed with 16 atoms in its primitive cell. On its own mesh of k-points, that structure's gap is zero in r²SCAN.", "No lower state came from starting with parallel or opposed spins."]}, "run_times": {"relaxation_and_ground_state": ["The learned potential PET-MAD, first guess at the structure, which DFT may not use (4 atoms): 11 s on 4 vCPUs (AMD EPYC).", "r²SCAN single point, 9 runs: from 5 s (4 atoms, 432 k-points, light settings) to 17 s (8 atoms, 216 k-points, spin-polarised, light settings) on 4 vCPUs (Intel Xeon), summing to 80 s.", "r²SCAN relaxation, 2 runs (4 atoms, 4 steps): 9 s (8×8×8 k-mesh) and 17 s (14×14×14 k-mesh) on 4 vCPUs (Intel Xeon).", "r²SCAN single point with band energies (4 atoms, 8×8×8 k-mesh, bands at 108 k-points): 9 s on 4 vCPUs (Intel Xeon).", "Together these used 8.4 vCPU-minutes."]}}